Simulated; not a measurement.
{"formula": "TlFeO3", "space_group": "Pnma", "property": "magnetocrystalline anisotropy and orbital moments", "method": {"name": "r²SCAN with spin–orbit coupling, in the projected form, by second variation, without the spins' canting", "program": "dft", "known_error": "On insulators with first-row d³ or high-spin d⁵ ions in our tests, it missed the measured anisotropy by up to 0.35 meV per magnetic atom. On eight of those in the DFT code, second variation missed by up to 0.13 meV, which was half of that crystal's measured value, and gave the wrong sign for one with a tiny anisotropy. r²SCAN has no unique form for spins that can tilt. On 60 random magnets with small cells, in the DFT code but with older PAW data and coarser k-meshes, the spin–orbit part in its multicollinear form, which we trust less, differed from the projected form's by a median of 21%, and had the other sign for 6."}, "notes": ["Spin–orbit coupling is added to the collinear state by second variation. In r²SCAN the spin moments within atomic spheres are Fe ±3.85 μB. This calculation leaves out the U, so its moments and gap differ from the ground state's. Without spin–orbit coupling, and on a rough k-mesh, the gap is about 0.3 eV.", "With so heavy an element, second variation can be a third off a self-consistent result.", "The anisotropy is for 0 K, and includes the dipolar energy. We haven't tested the orbital moments against measurements.", "The remaining notes are on the crystal's structure and ground state.", "In our tests on oxides, the gap in r²SCAN with a U missed measured ones by 0.5 eV on average, and was about as often too wide as too narrow.", "r²SCAN+U can choose the wrong magnetic order, or give one to a crystal that really has none."], "caution": "Some of these results are doubtful; see the notes after them.", "structure": {"cell": {"a": 5.479, "b": 7.826, "c": 5.338}, "sites": [["Tl", "4c", 0.0504, 0.25, 0.4832], ["Fe", "4a", 0, 0, 0], ["O", "4c", 0.4467, 0.25, 0.6125], ["O", "8d", 0.1986, 0.5608, 0.6955]], "relaxed_in": "r²SCAN+U (U = 2.5 eV on Fe)", "starting_structure": "a measured one from the Crystallography Open Database"}, "values": {"anisotropy_constant_MJ_per_m3": 0.086, "anisotropy_energy_meV_per_magnetic_atom": 0.031, "easy_axis": "c", "hard_axis": "b", "direction_is_clear_of_the_known_error": false, "orbital_moments_μB": {"spins along c": {"Fe": 0.017}, "spins along a": {"Fe": 0.017}}}, "ground_state": {"method": "r²SCAN+U", "program": "dft", "energy_above_hull_meV_per_atom": 30, "magnetic_order": "antiferromagnetic"}, "notes_on_the_results": {"notes": ["In the calculated order, spins are opposed in all of the Fe–Fe pairs at 3.82 Å and in all at 3.91 Å. The real crystal's pattern can be another.", "The easiest direction comes out as c. Spins along a cost 0.0308 meV per magnetic atom more, and along b, the hardest, 0.0388. The barrier between the first two is K = 0.086 MJ/m³. K is less than semilocal functionals usually miss by in an insulator, so which direction is easier isn't settled.", "In meV per magnetic atom, the energy along a less that along c is made of +0.0276 from spin–orbit coupling in second variation and +0.0033 from the dipolar fields between the atoms (without a sample's shape). Half the change in each element's spin–orbit energy is Tl +0.0152, Fe +0.0127, O −0.0011. That splits what two elements cause together equally between them, and would add up to the first part if second order were exact.", "Orbital moments are means over a site's atoms, projected on orthogonalised (Löwdin) atomic orbitals, in second variation, and positive where parallel to the atom's spin.", "The dipolar part is summed over the spin density of the run without spin–orbit coupling. It leaves out each atom's field on itself, taking an atom to be all the points that lie nearest to it. With touching spheres as the atoms, it would be +0.0030 meV per magnetic atom, in place of +0.0033.", "In its projected form, r²SCAN sees the spin density only along the direction that is being tested, so a tilt of the spins away from that direction has no exchange field. Symmetry lets the spins cant when they lie along some of these directions. The projected form leaves out the energy of that canting, which can exceed the whole anisotropy, and reverse its sign. Second variation in the multicollinear form, which includes canting but can also give an ion a false anisotropy, above all one of spin ½, would make the whole energy along a less that along c +0.046 meV per magnetic atom, in place of +0.031.", "The finest k-mesh has 512 points, with a smearing of 0.05 eV. The directions are compared by their free energies at that smearing. The PAW data and the cutoff, of 594 eV, are the defaults of the DFT code."]}, "run_times": {"this_property": ["r²SCAN single point (20 atoms, 64 k-points, spin-polarised): 32 s on 4 vCPUs (Intel Xeon).", "NumPy and SciPy, dipolar sum over the spin density: 16 s on 4 vCPUs (Intel Xeon).", "r²SCAN single point with force-theorem magnetic anisotropy, continued from the converged state, 3 runs (20 atoms, 64 k-points, spin-polarised): from 1.7 min to 6.8 min (512-point k-mesh for the non-self-consistent bands) on 4 vCPUs (Intel Xeon), summing to 14 min.", "Together these used 59 vCPU-minutes."]}}